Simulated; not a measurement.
{"formula": "MgHfPd2Sb2", "space_group": "I-42d", "property": "elastic stiffness", "method": {"name": "r²SCAN, from the stresses under strains of about 1% with the atoms relaxed, at 0 K", "program": "dft", "known_error": "In our tests of r²SCAN on semiconductors and insulators without moments, the bulk modulus was typically 6% from the measured one (167 crystals), and the shear modulus 4%, mostly too high (57)."}, "notes": ["The constants are the independent ones, in Voigt's notation, with x along a and y in the plane of a and b.", "The first three moduli are a polycrystal's, as Hill's means of Reuss's and Voigt's bounds, and they give the sound speeds and the Debye temperature. The hydrostatic bulk modulus is a single crystal's, in the limit of zero pressure. The minimum conductivity is Cahill's estimate of what vibrations alone would carry in the same solid fully disordered, at high temperature, and isn't the crystal's.", "An elastically stable crystal can still have unstable vibrations.", "The values leave out spin–orbit coupling."], "caution": "The crystal's structure or ground state is in some doubt; see the notes after the results.", "structure": {"cell": {"a": 6.309, "c": 12.7}, "sites": [["Mg", "4a", 0, 0, 0], ["Hf", "4b", 0, 0, 0.5], ["Pd", "8d", 0.2601, 0.25, 0.125], ["Sb", "8c", 0, 0, 0.2469]], "relaxed_in": "r²SCAN", "starting_structure": "a calculated one from the Open Quantum Materials Database"}, "values": {"bulk_modulus_GPa": 109, "shear_modulus_GPa": 47.9, "young_modulus_GPa": 125, "poisson_ratio": 0.31, "elastically_stable": true, "elastic_constants_GPa": {"C11": 158, "C12": 87.3, "C13": 84.4, "C33": 157, "C44": 59.3, "C66": 55.0}, "density_g_per_cm3": 8.66, "hydrostatic_bulk_modulus_GPa": 109, "bulk_modulus_bounds_GPa": [109, 109], "shear_modulus_bounds_GPa": [46.6, 49.2], "universal_anisotropy_index": 0.28, "bulk_over_shear_modulus": 2.29, "young_moduli_along_x_y_z_GPa": [97.0, 97.0, 98.7], "linear_compressibilities_along_x_y_z_per_TPa": [2.99, 2.99, 3.16], "longitudinal_sound_speed_km_per_s": 4.47, "transverse_sound_speed_km_per_s": 2.35, "mean_sound_speed_km_per_s": 2.63, "debye_temperature_K": 283, "minimum_lattice_thermal_conductivity_W_per_m_K": 0.67}, "ground_state": {"method": "r²SCAN", "program": "dft", "energy_above_hull_meV_per_atom": 0, "magnetic_order": "none"}, "notes_on_the_results": {"notes": ["The remaining notes are on the crystal's structure and ground state.", "Without spin–orbit coupling, a narrow gap in r²SCAN of a compound of Sb, Te, Hg or Tl can be too wide as well as too narrow."]}, "run_times": {"this_property": ["r²SCAN relaxation in a fixed cell for the elastic constants, 4 runs (12 atoms, 11×11×11 k-mesh): from 3.2 min (5 steps) to 11 min (6 steps) on 16 vCPUs (AMD EPYC), summing to 28 min."]}}